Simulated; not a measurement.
{"formula": "La8RuSn2", "space_group": "C2/m", "property": "optical response and colour of a metal", "method": {"name": "r²SCAN", "program": "dft", "known_error": "In our tests on 21 metals, its reflectance near 633 nm missed the measured one by 4 percentage points in the median, but by 19 to 28 in copper, TiN and AuAl₂, and in an earlier test by 38 in VN."}, "notes": ["The spectrum is that of independent particles, without local fields or spin–orbit coupling. The free electrons' damping isn't calculated, but taken as 0.1 eV. The transitions between bands are smeared by 0.1 eV, and their lifetimes, which would smooth peaks and dips, are left out.", "A reflectance is a flat surface's at normal incidence, and the colour is that of its mirror reflection in daylight. They and ε are means over polarisations. The film is free-standing and has that mean ε, and the sunlight is AM1.5G. The sphere is far smaller than the wavelength, and a value for a range is a mean over photon energy.", "r²SCAN misplaces the f levels of La, so the transitions from or to them are unreliable.", "The lowest plasmon is taken as the first energy at which ε₁ rises through zero with an ε₂ under 2, or under 5 if that zero is sharp. The strongest peak of energy loss can lie far higher. Over 8 eV ε₁ often grazes zero, so the plasmon can be many eV wide, and another zero could have counted. Its energy hasn't been tested against measurement."], "values": {"unscreened_plasma_energy_of_free_electrons_eV": 2.29, "least_unscreened_plasma_energy_over_polarisations_eV": 1.85, "polarisation_of_plasmon_and_onset": "in the direction in which the crystal conducts best", "lowest_plasmon_eV": 11.19, "interband_onset_eV": null, "reflectance_percent": {"450 nm": 54, "550 nm": 55, "633 nm": 56, "650 nm": 56}, "permittivity_at_633_nm": {"ε1": -0.75, "ε2": 22}, "interband_ε2": {"0.5 eV": 76, "0.75 eV": 50, "1 eV": 38, "1.25 eV": 32, "1.5 eV": 25, "2 eV": 22, "3 eV": 15, "5 eV": 6.7}, "plasmonic_quality_−ε1/ε2_at_633_nm": 0.03, "colour_CIELAB": {"L*": 79, "a*": 0, "b*": 1, "C*": 1}, "sunlight_absorbed_by_an_opaque_piece_percent": 41, "daylight_through_a_10_nm_film_percent": 22, "width_of_hyperbolic_range_eV": 0.0, "absorption_of_a_small_sphere_in_water_um2_per_um3": {"400 to 700 nm": 14, "700 to 1350 nm": 5.0}, "mean_interband_ε2_from_800_to_2500_nm": 41}, "structure": {"cell": {"a": 18.651, "b": 5.704, "c": 6.984, "beta": 111.4}, "sites": [["La", "4i", 0.093, 0, 0.3948], ["La", "4i", 0.1415, 0, 0.9116], ["La", "4i", 0.2874, 0, 0.7598], ["La", "4i", 0.5002, 0, 0.7766], ["Ru", "2a", 0, 0, 0], ["Sn", "4i", 0.3239, 0, 0.3131]], "relaxed_in": "r²SCAN", "starting_structure": "a calculated one from the Alexandria database"}, "ground_state": {"method": "r²SCAN", "program": "dft", "energy_above_hull_meV_per_atom": 58, "magnetic_order": "none"}, "notes_on_the_results": {"notes": ["The free electrons' plasma energy is 2.29 eV (2.7 nearly perpendicular to the ab plane, 2.2 at 9° from a and 1.9 along b). The plasmon is given for light polarised in the direction in which the crystal conducts best. With the transitions between bands, the lowest plasmon lies at 11.19 eV, where that polarisation's ε₁ rises through zero and ε₂, with the free electrons' part, is 0.68.", "For light polarised in the direction in which the crystal conducts best, the ε₂ of the transitions between bands is already over 1 at 0.3 eV, the lowest energy that is looked at, so no onset is given. A clear window, in which it stays under 1 just above the plasmon, is looked for only where the plasmon lies under 5 eV.", "At 633 nm, by axis, ε is −3.7 + 22i nearly perpendicular to the bc plane, 0.08 + 22i at 9° from c and 1.4 + 24i along b. Depending on the polarisation, the reflectance runs from 55 to 58%, a contrast of 3 points.", "The absorption of a small sphere of it in water has no strong, clear peak between 0.5 and 5 eV, but rises to 81 μm² per μm³ by 5 eV. The sphere's plasmon needs ε₁ near −3.5 and a small ε₂.", "From 0.39 eV to 2.05 eV, ε₁ is negative for one polarisation and positive for another. But to count as hyperbolic it has to be larger in size than ε₂ in both, and no such range is 0.05 eV wide. Within that stretch it comes nearest at 1.52 eV, where ε is −5.8 + 25i at 32° from a and 5.2 + 25i along b."]}, "run_times": {"this_property": ["r²SCAN single point with independent-particle optics (11 atoms, 200 k-points, 100-point k-mesh for the optics, 261 bands, k·p interpolation between the k-points): 64 s on 16 vCPUs (Intel Xeon)."]}}